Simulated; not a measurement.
{"formula": "Sr5Pt2Au2", "space_group": "Cmce", "property": "electric field gradients and quadrupole couplings", "method": {"name": "r²SCAN", "program": "dft", "known_error": "These runs use's own PAW data, which differ from the ground state's."}, "notes": ["The gradients are for atoms at rest. Vzz is the tensor's principal value of largest size. A coupling is the size of eQVzz/h, for the isotope's tabulated quadrupole moment Q (Stone, IAEA, INDC(NDS)-0833, 2021). A site's number counts its element's sites in the structure's order.", "Spin–orbit coupling is left out, which can move the gradients at and beside Pt and Au. In our tests it moved some heavy elements' by next to nothing, and Bi's in Bi₂Se₃ by over half.", "We haven't compared a gradient at Pt with measurement, so the known error doesn't cover it."], "caution": "Some of these results are doubtful; see the notes after them.", "values": {"sites": {"Sr1": {"Vzz_1e21_V_per_m2": 3.36, "asymmetry": 0.15, "isotope": "87Sr", "quadrupole_coupling_size_MHz": 24.8, "highest_NQR_line_MHz": 4.13}, "Sr2": {"Vzz_1e21_V_per_m2": 1.21, "asymmetry": 0.56, "isotope": "87Sr", "quadrupole_coupling_size_MHz": 8.93, "highest_NQR_line_MHz": 1.45}, "Pt": {"Vzz_1e21_V_per_m2": -16.9, "asymmetry": 0.25}, "Au": {"Vzz_1e21_V_per_m2": -2.08, "asymmetry": 0.07, "Vzz_axis": "at 23° to its shortest bond (to Sr)", "isotope": "197Au", "quadrupole_coupling_size_MHz": 27.5, "highest_NQR_line_MHz": 13.8}}}, "structure": {"cell": {"a": 15.975, "b": 8.156, "c": 8.174}, "sites": [["Sr", "4a", 0, 0, 0], ["Sr", "16g", 0.1321, 0.17, 0.3334], ["Pt", "8f", 0, 0.1216, 0.6219], ["Au", "8d", 0.2027, 0, 0]], "relaxed_in": "r²SCAN", "starting_structure": "a calculated one from the Alexandria database"}, "ground_state": {"method": "r²SCAN", "program": "dft", "energy_above_hull_meV_per_atom": 12, "magnetic_order": "none"}, "notes_on_the_results": {"notes": ["At Au, a coarser mesh of k-points changes the gradient by 6%.", "Among the atoms of Au, Vzz lies along 2 different directions.", "By Löwdin's projections in the DFT code, Au's d orbitals hold 9.72 electrons, and dxy + dx²−y² − (dxz + dyz)/2 − dz² is −0.01, with z along the axis of Vzz. These counts move charge from anions to cations, so they compare only between sites with like neighbours, and to about 0.03 electron. A positive imbalance makes Vzz more positive, but uneven p orbitals, which aren't counted, often outweigh it.", "The gradient at Pt is what is left of large parts that cancel.", "The gradient at Au is less sure than the known error says. Those of linear gold(I) were 11 to 38% too small, and those of square-planar gold(III) up to 1.9 mm/s off, most of all where the measured one is near zero.", "At Sr1, Sr2 and Pt, a coarser mesh of k-points may change the gradient by up to a quarter, or by 0.04 × 10²¹ V/m² where it is small."]}, "run_times": {"this_property": ["r²SCAN single point with electric field gradients (18 atoms, 360 k-points): 1.8 min on 4 vCPUs (Intel Xeon).", "r²SCAN single point with electric field gradients on a coarser k-mesh as a check (18 atoms, 200 k-points): 2.8 min on 4 vCPUs (Intel Xeon).", "r²SCAN single point (18 atoms, 200 k-points): 30 s on 16 vCPUs (Intel Xeon).", "Together these used 26 vCPU-minutes."]}}